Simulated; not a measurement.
{"material": "CuZn(110) on BAs(110) (zinc blende structure)", "family": "metal films on ceramics with which they would react", "design": {"metal": "CuZn(110)", "substrate": "BAs(110)"}, "interface": "CuZn(110) on BAs(110) (zinc blende structure)", "metal_structure": "caesium chloride", "model": "A clean film on a clean face, at 0 K. It is strained to a common cell with at least six of its atoms to a layer, and never to a smaller one or a multiple of that, even where the two lattices match, so it usually meets the face at many different sites. The work of adhesion is the work to part them, or twice the metal's surface energy if that is less. The contact angle follows from it by the Young–Dupré equation.", "method": "r²SCAN+rVV10 with PAW at 450 eV, in the DFT code. The learned potential PET-MAD searched for the face's reconstruction and the film's placing, and DFT relaxed the lowest that it found, with the ceramic's lower half held and the film's outer layers rigid. There is no dipole correction. Each material's crystal and surface energy, and an insulator's band edges, were calculated once beforehand, and aren't among this design's timed runs.", "check_against_measurements": {"summary": "This method failed its check. On 45 pairs that would react, changes in the work of adhesion were 1.3 J/m² from those of liquid drops, mostly read at second hand, where 0.45 was allowed and predicting none gives 0.94. Under half of the large changes had the right sign. The drops' works were divided by 0.78, for temperature. A real drop lies on the products of its reaction, while this film lies on the unreacted crystal. The angle was not scored, and the height and any barrier are unchecked.", "properties": {}}, "warnings": ["The film is perfectly ordered, and none of its elements is let gather at a face. Its contact angle is only formal."], "work_of_adhesion_J_per_m2": 1.7, "work_to_part_J_per_m2": 1.7, "work_to_part_before_sides_relax_J_per_m2": 2.78, "work_to_part_by_PET_MAD_J_per_m2": 1.48, "given_back_as_sides_relax_J_per_m2": {"film": 0.12, "ceramic": 0.95}, "contact_angle_degrees": 87, "metal_surface_energy_J_per_m2": 1.61, "ceramic_surface_energy_mean_of_both_faces_J_per_m2": 1.72, "first_layer_above_highest_ceramic_atom_angstrom": 2.01, "first_layer_to_nearest_ceramic_atom": {"Cu–As": {"least_angstrom": 2.43, "mean_angstrom": 2.65, "film_atoms": 4, "film_atoms_near_the_least": 2, "near_means_within_angstrom": 0.35}, "Cu–B": {"least_angstrom": 2.15, "mean_angstrom": 2.61, "film_atoms": 4, "film_atoms_near_the_least": 2, "near_means_within_angstrom": 0.35}, "Zn–As": {"least_angstrom": 2.39, "mean_angstrom": 2.74, "film_atoms": 4, "film_atoms_near_the_least": 2, "near_means_within_angstrom": 0.35}, "Zn–B": {"least_angstrom": 2.11, "mean_angstrom": 2.68, "film_atoms": 4, "film_atoms_near_the_least": 1, "near_means_within_angstrom": 0.35}}, "in_the_top_angstrom_of_a_cell_of_the_bare_face": "1 As and 1 B", "area_angstrom2": 48.4, "film_principal_strains": [0.006, 0.006], "angle_as_laid_between_film_shortest_in_plane_bond_and_face_shortest_repeat_degrees": 0.0, "k_mesh": [4, 3, 1], "electron_barrier_with_HSE06_edges_eV": 1.54, "ceramic_HSE06_gap_on_its_mesh_eV": 1.84, "barrier_range_over_the_middle_atoms_eV": 0.23, "barrier_definition": "The bulk's HSE06 conduction edge, lined up on the electrostatic potential at the slab's middle atoms, less the slab's r²SCAN+rVV10 Fermi level. The range is the span of those atoms' line-ups. That span is between single sites of a thin, relaxed slab, and isn't the mean's error. In 173 test designs the innermost atoms alone moved the mean by at most about 0.25 eV.", "bulk_HSE06_and_r2SCAN_edges_seconds_on_16_CPUs": 22, "crystals": ["CuZn is indexed in Pm-3m, with a = 2.906 Å, as DFT relaxed it. It started from the Crystallography Open Database's entry 9008814, which PET-MAD relaxed first."], "structure_relaxed_by_PET_MAD": {"cell_angstrom": [[3.376, 4.775, 0.0], [-6.752, 4.775, 0.0], [0.0, 0.0, 26.227]], "elements": ["As", "As", "As", "B", "B", "B", "As", "As", "As", "B", "B", "B", "As", "As", "As", "B", "B", "B", "As", "As", "As", "B", "B", "B", "As", "As", "As", "B", "B", "B", "Zn", "Zn", "Zn", "Zn", "Cu", "Cu", "Cu", "Cu", "Zn", "Zn", "Zn", "Zn", "Cu", "Cu", "Cu", "Cu", "Zn", "Zn", "Zn", "Zn", "Cu", "Cu", "Cu", "Cu", "Zn", "Zn", "Zn", "Zn", "Cu", "Cu", "Cu", "Cu"], "positions_angstrom": [[-3.374, 4.579, 5.5], [-3.374, 9.353, 5.5], [0.002, 4.579, 5.5], [-1.685, 3.619, 6.238], [-5.061, 3.619, 6.238], [1.691, 3.619, 6.238], [-3.375, 6.016, 7.475], [0.001, 1.242, 7.475], [0.001, 6.016, 7.475], [-1.687, 7.179, 7.365], [1.69, 2.405, 7.365], [-1.687, 2.405, 7.365], [-5.064, 3.581, 9.118], [1.688, 3.581, 9.118], [-1.688, 3.581, 9.118], [-3.376, 4.775, 9.118], [0.0, 0.0, 9.118], [-0.0, 4.775, 9.118], [-3.374, 5.964, 10.864], [0.008, 1.198, 10.812], [-0.013, 5.968, 10.84], [-1.686, 7.142, 10.798], [-5.069, 7.136, 10.786], [-1.688, 2.344, 10.774], [-1.708, 8.356, 12.494], [1.687, 3.614, 12.43], [-1.67, 3.513, 12.461], [-3.354, 4.758, 12.544], [-3.385, 9.545, 12.436], [-0.014, 4.782, 12.512], [-0.09, 7.594, 14.603], [-3.338, 10.175, 14.437], [1.777, 10.167, 14.297], [-1.772, 12.313, 14.66], [-0.616, 10.091, 14.523], [2.35, 7.63, 14.728], [-2.567, 7.624, 14.7], [0.793, 5.258, 14.497], [-1.727, 8.95, 16.605], [1.462, 6.46, 16.653], [-0.224, 11.299, 16.658], [3.334, 8.9, 16.622], [0.817, 8.942, 16.538], [-2.781, 11.251, 16.609], [-1.082, 6.466, 16.618], [-4.248, 8.954, 16.518], [-0.139, 7.7, 18.672], [-3.515, 10.087, 18.672], [1.549, 10.087, 18.672], [-1.827, 12.474, 18.672], [-0.983, 10.087, 18.672], [2.393, 7.7, 18.672], [-2.671, 7.7, 18.672], [0.705, 5.313, 18.672], [-1.827, 8.894, 20.727], [1.549, 6.506, 20.727], [-0.139, 11.281, 20.727], [3.237, 8.894, 20.727], [0.705, 8.894, 20.727], [-2.671, 11.281, 20.727], [-0.983, 6.506, 20.727], [-4.359, 8.894, 20.727]]}, "structure_relaxed_by_DFT": {"cell_angstrom": [[3.376, 4.775, 0.0], [-6.752, 4.775, 0.0], [0.0, 0.0, 26.227]], "elements": ["As", "As", "As", "B", "B", "B", "As", "As", "As", "B", "B", "B", "As", "As", "As", "B", "B", "B", "As", "As", "As", "B", "B", "B", "As", "As", "As", "B", "B", "B", "Zn", "Zn", "Zn", "Zn", "Cu", "Cu", "Cu", "Cu", "Zn", "Zn", "Zn", "Zn", "Cu", "Cu", "Cu", "Cu", "Zn", "Zn", "Zn", "Zn", "Cu", "Cu", "Cu", "Cu", "Zn", "Zn", "Zn", "Zn", "Cu", "Cu", "Cu", "Cu"], "positions_angstrom": [[-3.374, 4.579, 5.5], [-3.374, 9.353, 5.5], [0.002, 4.579, 5.5], [-1.685, 3.619, 6.238], [-5.061, 3.619, 6.238], [1.691, 3.619, 6.238], [-3.375, 6.016, 7.475], [0.001, 1.242, 7.475], [0.001, 6.016, 7.475], [-1.687, 7.179, 7.365], [1.69, 2.405, 7.365], [-1.687, 2.405, 7.365], [-5.064, 3.581, 9.118], [1.688, 3.581, 9.118], [-1.688, 3.581, 9.118], [-3.376, 4.775, 9.118], [0.0, 0.0, 9.118], [0.0, 4.775, 9.118], [-3.375, 5.965, 10.842], [0.008, 1.19, 10.808], [-0.011, 5.963, 10.819], [-1.685, 7.135, 10.785], [-5.072, 7.138, 10.782], [-1.689, 2.336, 10.761], [-1.703, 8.358, 12.458], [1.679, 3.617, 12.424], [-1.673, 3.519, 12.429], [-3.348, 4.75, 12.524], [-3.381, 9.54, 12.451], [-0.026, 4.78, 12.503], [-0.127, 7.645, 14.604], [-3.321, 10.176, 14.458], [1.795, 10.174, 14.312], [-1.807, 12.336, 14.66], [-0.605, 10.144, 14.48], [2.323, 7.614, 14.674], [-2.609, 7.63, 14.644], [0.815, 5.31, 14.455], [-1.749, 8.974, 16.546], [1.458, 6.485, 16.628], [-0.229, 11.332, 16.634], [3.318, 8.915, 16.56], [0.803, 8.971, 16.519], [-2.782, 11.282, 16.608], [-1.088, 6.491, 16.608], [-4.277, 8.981, 16.49], [-0.131, 7.705, 18.635], [-3.507, 10.092, 18.635], [1.557, 10.092, 18.635], [-1.819, 12.479, 18.635], [-0.975, 10.092, 18.635], [2.401, 7.705, 18.635], [-2.663, 7.705, 18.635], [0.713, 5.317, 18.635], [-1.819, 8.898, 20.69], [1.557, 6.511, 20.69], [-0.131, 11.286, 20.69], [3.245, 8.898, 20.69], [0.713, 8.898, 20.69], [-2.663, 11.286, 20.69], [-0.975, 6.511, 20.69], [-4.351, 8.898, 20.69]]}, "notes_on_the_results": {"warnings": ["By PET-MAD's energies of known phases, these two would react, by 0.07 eV an atom. This is their contact before any new phase has grown."]}, "run_times": ["search of a film's placings with PET-MAD (62 atoms): 76 s on 16 vCPUs (AMD EPYC).", "r²SCAN+rVV10 relaxation of a slab, 5 runs (30 to 62 atoms): 21 to 178 s each on 16 vCPUs (AMD EPYC, Intel Xeon).", "r²SCAN+rVV10 levels of a slab (62 atoms): 39 s on 16 vCPUs (Intel Xeon)."]}